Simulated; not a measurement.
{"material": "amorphous In₅₀Zn₂₂Sn₂₀Ga₈ oxide", "family": "amorphous oxide semiconductors", "design": {"base": "In", "second": "Ga", "second_percent": 8, "third": "Sn", "third_percent": 20, "fourth": "Zn", "fourth_percent": 22}, "nominal_atomic_percent": {"Ga": 3.21, "In": 20.08, "O": 59.84, "Sn": 8.03, "Zn": 8.84}, "method": "One cell of this glass, which learned potentials quenched from the melt and DFT then relaxed. One cell's values scatter about the glass's. Springs kept the hot anions from pairing. So fast a quench leaves more disorder than a real glass has, and the composition may really crystallise or unmix. VASP then calculated the cells in r²SCAN+rVV10 at one k-point, without spin. A cell counts as relaxed if no force is over 0.15 eV/Å. A learned potential proposes how the ions follow a strain or a field, and directions in which it slides are pinned. That can leave one cell's modulus a fifth too high. The moduli are Voigt's averages, an upper bound. Neighbours are counted within 1.32 times the cation's usual distance to its three nearest anions, and their means are over the cations. The mean bond length averages each kind of bond's median. The formation energy is from the elements' crystals and molecules, whose runs had their own cutoff and k-meshes, with no correction. The electrons' responses are plain r²SCAN's. ε∞ is from our DFT code, by perturbation theory on a 3×3×3 mesh, with the cells as VASP had relaxed them. The ions' part of κ is VASP's, with Born charges from a finite field at one k-point. The spectrum is VASP's, of independent electrons on a 3×3×3 mesh, with the empty bands raised by HSE06's shift. Tauc's line is fitted where α is 30,000 to 200,000 per cm, and no gap is given where it ends well below the cells' lowest transitions. The index is at 633 nm, from our DFT code's ε∞, with that spectrum's dispersion.", "check_against_measurements": {"summary": "Against measurements on dense films and bulk glasses of oxides and oxynitrides, this method's mean error, and its root-mean-square error in a change, were: density 1% low and 5% (45 cases); Young's modulus 18% low and 21% (29 cases); index 1% high and 3% (34 cases); dielectric constant κ 3% low and 37% (76 cases); Tauc gap 13% low and 23% (31 cases, and 1 with no value). Over amorphous materials of all sorts, they were 1% high and 2% for 50 bond lengths, and 1% high and 13% for 53 coordination numbers. No formation energy or thermal conductivity was compared. Those cases had ε∞ from VASP's finite field at one k-point, so the index and κ with our DFT code's ε∞ haven't been compared with measurements.", "properties": {"density": {"bar": "met", "least_change_taken_as_resolved": "12%"}, "Young's modulus": {"bar": "missed, with an error in a change of 21% (23% among films), against a bar of 11% and 64% for predicting no change", "least_change_taken_as_resolved": "26%"}, "refractive index": {"bar": "missed, with an error in a change of 4.1% among films, against a bar of 3.5% and 19% for predicting no change", "least_change_taken_as_resolved": "7%"}, "dielectric constant κ": {"bar": "missed, with an error in a change of 37% (45% among films), against a bar of 15% and 90% for predicting no change", "least_change_taken_as_resolved": "57%"}, "mean bond length": {"bar": "missed, with an error in a change of 2.7% among films, against a bar of 2% and 22% for predicting no change", "least_change_taken_as_resolved": "4%"}, "mean coordination number": {"bar": "missed, with an error in a change of 13% (15% among films), against a bar of 10% and 69% for predicting no change", "least_change_taken_as_resolved": "17%"}}}, "atoms_in_the_cell": {"Ga": 3, "In": 21, "O": 61, "Sn": 8, "Zn": 9}, "density_g_per_cm3": 6.561, "youngs_modulus_gpa": 95.894, "mean_coordination": 5.439, "mean_bond_length_angstrom": 2.096, "formation_energy_ev_per_atom": -1.742, "static_dielectric_constant": 15.448, "refractive_index": 2.184, "bulk_modulus_gpa": 104.491, "shear_modulus_gpa": 35.594, "electronic_dielectric_constant": 4.46, "hse06_gap_between_levels_at_gamma_ev": 2.22, "failures": [], "structure_from_the_learned_potential": {"cubic_cell_side_angstrom": 10.986, "positions_angstrom": {"Ga": [[1.565, 7.935, 2.702], [6.033, 8.198, 3.328], [3.248, 0.992, 10.767]], "In": [[0.223, 0.358, 2.952], [7.27, 7.154, 7.086], [7.048, 9.58, 9.113], [5.491, 2.015, 8.333], [4.198, 8.397, 0.266], [5.256, 2.354, 2.528], [7.516, 5.115, 3.067], [1.418, 9.623, 5.732], [8.781, 1.803, 0.845], [2.783, 3.565, 8.458], [9.222, 8.137, 2.535], [2.169, 5.674, 5.315], [0.329, 2.227, 6.061], [5.147, 4.777, 6.105], [9.889, 8.283, 9.487], [3.846, 5.59, 2.49], [10.71, 4.548, 3.306], [5.969, 4.074, 10.955], [7.624, 0.207, 3.571], [3.308, 10.531, 8.151], [0.334, 0.739, 9.093]], "O": [[1.177, 3.873, 4.819], [3.73, 1.452, 3.717], [2.91, 3.797, 1.938], [9.293, 4.286, 8.836], [7.892, 7.43, 9.25], [10.222, 3.161, 0.089], [7.554, 9.255, 3.0], [1.502, 1.608, 10.748], [9.685, 6.414, 3.779], [0.574, 2.562, 2.519], [3.964, 4.941, 4.458], [8.794, 3.516, 3.243], [7.028, 4.652, 5.086], [9.329, 0.936, 9.943], [1.345, 10.689, 7.523], [7.281, 10.268, 5.676], [0.215, 9.773, 9.979], [2.146, 7.878, 0.901], [4.853, 0.229, 6.82], [4.609, 10.214, 1.432], [9.36, 0.357, 2.192], [1.804, 6.241, 3.304], [10.296, 9.419, 5.384], [2.439, 9.086, 3.932], [5.451, 6.182, 10.876], [1.119, 0.704, 4.806], [8.866, 9.603, 8.099], [7.356, 2.688, 10.304], [4.604, 1.929, 0.575], [9.071, 1.137, 4.918], [6.272, 8.872, 10.946], [5.146, 9.937, 4.061], [1.032, 2.621, 7.945], [5.737, 4.319, 2.092], [9.148, 7.769, 0.506], [5.878, 8.598, 7.748], [6.917, 1.223, 1.797], [9.263, 6.875, 6.858], [3.388, 8.975, 6.664], [1.97, 10.955, 1.81], [3.3, 7.274, 9.449], [4.779, 3.896, 9.269], [0.086, 9.023, 2.575], [4.527, 7.553, 2.346], [1.184, 7.366, 6.148], [7.17, 6.949, 2.319], [1.972, 4.512, 10.216], [6.06, 7.635, 5.164], [9.878, 1.213, 7.424], [3.515, 1.511, 8.958], [0.182, 5.202, 1.298], [8.014, 5.184, 0.468], [4.365, 2.948, 6.713], [9.74, 3.7, 5.927], [6.06, 5.654, 7.673], [10.931, 6.473, 9.649], [3.175, 10.148, 10.22], [6.138, 0.362, 9.489], [3.098, 5.431, 7.222], [7.334, 2.436, 7.247], [6.396, 1.923, 4.381]], "Sn": [[8.664, 2.391, 8.761], [5.391, 9.418, 6.0], [9.079, 10.629, 6.395], [9.855, 5.101, 10.67], [3.516, 10.491, 3.016], [7.249, 7.095, 0.2], [1.235, 3.39, 0.738], [8.034, 2.894, 5.229]], "Zn": [[1.413, 9.685, 0.393], [9.608, 5.098, 7.182], [4.737, 5.981, 9.013], [1.765, 6.45, 10.446], [10.307, 7.427, 5.375], [5.915, 0.267, 0.416], [4.74, 1.564, 5.443], [2.273, 2.797, 3.566], [2.675, 7.375, 7.602]]}}, "structure_relaxed_by_dft": {"cubic_cell_side_angstrom": 10.912, "positions_angstrom": {"Ga": [[1.571, 7.811, 2.758], [5.989, 8.069, 3.339], [3.047, 0.983, 10.698]], "In": [[0.262, 0.164, 3.009], [7.372, 7.014, 7.051], [7.167, 9.64, 9.115], [5.486, 2.09, 8.351], [4.244, 8.268, 0.275], [5.216, 2.299, 2.511], [7.363, 4.978, 2.87], [1.484, 9.62, 5.797], [8.916, 1.88, 1.209], [2.77, 3.644, 8.307], [9.154, 8.041, 2.453], [2.017, 5.376, 5.459], [0.21, 2.389, 5.901], [5.112, 4.903, 6.001], [9.956, 7.977, 8.939], [3.624, 5.483, 2.539], [10.553, 4.621, 3.281], [5.782, 4.097, 10.867], [7.519, 0.172, 3.59], [3.421, 10.513, 8.18], [0.008, 0.302, 9.218]], "O": [[1.085, 3.726, 4.482], [3.701, 1.388, 3.677], [2.718, 3.714, 1.846], [9.051, 4.46, 8.756], [7.933, 7.424, 9.19], [9.948, 3.163, 10.788], [7.523, 9.134, 3.027], [1.26, 1.51, 10.521], [9.613, 6.461, 3.806], [0.365, 2.302, 2.275], [3.806, 4.73, 4.446], [8.731, 3.448, 2.982], [6.917, 4.642, 4.903], [8.992, 0.869, 10.066], [1.349, 10.54, 7.674], [7.348, 10.257, 5.653], [0.026, 9.361, 10.096], [2.195, 7.648, 0.963], [4.86, 0.285, 6.742], [4.7, 10.008, 1.454], [9.276, 0.206, 2.343], [1.659, 6.134, 3.425], [10.298, 9.459, 5.374], [2.368, 9.069, 3.932], [5.358, 6.289, 10.763], [1.157, 0.755, 4.842], [9.017, 9.756, 8.102], [6.908, 2.636, 9.933], [4.45, 1.83, 0.61], [9.137, 1.301, 4.968], [6.413, 8.867, 0.008], [5.17, 9.845, 4.066], [1.059, 3.942, 7.133], [5.515, 4.283, 2.05], [9.239, 7.197, 0.512], [6.072, 8.572, 7.709], [6.904, 1.251, 1.741], [9.44, 6.882, 7.012], [3.453, 8.989, 6.644], [2.005, 10.855, 1.755], [3.275, 7.294, 9.382], [4.612, 4.02, 9.224], [0.11, 8.909, 2.455], [4.438, 7.419, 2.439], [1.211, 7.299, 6.154], [7.104, 6.875, 2.258], [1.889, 4.384, 10.086], [6.066, 7.537, 5.192], [10.038, 1.428, 7.565], [3.376, 1.618, 8.877], [0.111, 5.062, 1.258], [7.758, 5.001, 0.437], [4.409, 3.022, 6.706], [9.617, 3.935, 5.769], [6.161, 5.54, 7.63], [0.066, 6.246, 9.406], [3.078, 10.056, 10.211], [5.745, 0.183, 9.339], [3.326, 5.588, 7.136], [7.417, 2.292, 7.224], [6.385, 1.909, 4.365]], "Sn": [[8.627, 2.516, 8.911], [5.459, 9.386, 6.013], [9.119, 10.743, 6.376], [9.675, 5.221, 10.628], [3.55, 10.358, 2.975], [7.212, 7.028, 0.162], [1.082, 3.291, 0.631], [7.932, 2.957, 5.323]], "Zn": [[1.414, 9.421, 0.429], [10.269, 5.052, 7.371], [4.725, 6.018, 8.843], [1.817, 6.328, 10.346], [10.276, 7.431, 5.364], [5.853, 0.291, 0.364], [4.656, 1.644, 5.415], [2.129, 2.56, 3.358], [2.684, 7.413, 7.531]]}}, "run_times": ["r²SCAN response to a field in our DFT code, 4 runs (97 to 102 atoms): 27 to 31 s each on one H100."]}